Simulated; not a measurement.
{"formula": "V5Te8", "space_group": "P-3m1", "property": "plasma frequency and Fermi velocity", "method": {"name": "r²SCAN+rVV10", "program": "The DFT code and BoltzTraP2 26.3.1", "known_error": "In our tests on 28 metals, its plasma frequencies missed the measured ones by 13% in the median and were mostly too high, most of all in the magnets Fe and FeSn, at 1.7 and 2.6 times the measured."}, "notes": ["BoltzTraP2 interpolated the bands from 596 irreducible k-points. The sums over the Fermi surface are at 300 K, without spin–orbit coupling. The plasma frequency is Drude's, unscreened. All electrons are taken to have one mean free path λ, which isn't calculated. Correlations that make electrons heavier are left out.", "These are the figures of the magnetic order that is given, and can change much with that order.", "The remaining notes are on the crystal's structure and ground state.", "r²SCAN+rVV10 can give a metal moments that are too large, or that the real one lacks, and can choose the wrong order.", "r²SCAN's large moments on V made several metals' volumes over 5% too large in our tests."], "caution": "The crystal's structure or ground state is in some doubt; see the notes after the results.", "values": {"plasma_frequency_eV": 1.46, "rms_fermi_velocity_1e5_m_per_s": 1.65, "resistivity_times_mean_free_path_1e-16_ohm_m2": 54.6, "lowest_plasma_frequency_eV": 1.34, "highest_plasma_frequency_eV": 1.51, "resistivity_times_mean_free_path_along_best_axis_1e-16_ohm_m2": 47.7, "resistivity_times_mean_free_path_along_worst_axis_1e-16_ohm_m2": 76.9, "spin_polarisation_of_current_percent": -9}, "structure": {"cell": {"a": 7.76, "c": 6.268}, "sites": [["V", "1a", 0, 0, 0], ["V", "1b", 0, 0, 0.5], ["V", "3e", 0.5, 0, 0], ["Te", "2d", "1/3", "2/3", 0.2515], ["Te", "6i", 0.1682, 0.8318, 0.7461]], "relaxed_in": "r²SCAN+rVV10", "starting_structure": "a guess, made by putting other elements into another crystal's structure, and relaxing or resizing it with learned potentials"}, "ground_state": {"method": "r²SCAN+rVV10", "program": "dft", "energy_above_hull_meV_per_atom": 57, "magnetic_order": "ferromagnetic"}, "notes_on_the_results": {"notes": ["The plasma frequency is 1.51 eV in the ab plane and 1.34 along c, with a root mean square of 1.46.", "The resistivity times λ is 47.7 × 10⁻¹⁶ Ω m² in the ab plane and 76.9 along c, with a harmonic mean of 54.6.", "The mean plasma frequency is 0.98 eV for the majority spin and 1.08 eV for the minority spin, which add in squares. In these sums the two spins have 0.70 and 0.05 states per eV and atom, with root-mean-square velocities of 1.15 and 4.62 × 10⁵ m/s. With one relaxation time, the current's spin polarisation is 9%, in favour of the minority spin.", "The remaining notes are on the crystal's structure and ground state.", "The search of magnetic orders also led to another form, with space group C2/m and 25.16 Å³ per atom, which is 3 meV per atom lower.", "Another structure of this formula, one from the Materials Project in space group C2/m, lies 40 meV per atom below the crystal."]}, "run_times": {"this_property": ["r²SCAN+rVV10 single point with band energies, 8 runs (13 atoms, 384 k-points, spin-polarised): from 38 s (bands at 37 k-points) to 64 s (bands at 320 k-points) on 16 vCPUs (AMD EPYC), summing to 7.2 min.", "BoltzTraP2, band interpolation and Boltzmann transport, 4 runs (13 atoms, 14 bands): from 6 s (37 irreducible k-points) to 10 s (596 irreducible k-points) on 4 vCPUs (AMD EPYC), summing to 29 s.", "Together these used 2.0 vCPU-hours."]}}